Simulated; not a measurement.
{"formula": "LaCuOS", "space_group": "P4/nmm", "property": "point defect", "of": {"defect": "Cu vacancy"}, "method": {"name": "r²SCAN supercell at one k-point, searched from several starting structures in PBEsol, corrected for its size, and set against HSE06's band edges", "program": "VASP 6.6.1, with our DFT code for the band edges and the permittivity, and pydefect 0.10.1 for the correction"}, "notes": ["Charges from +1 to −1 were calculated, in a supercell of 64 atoms whose images lie 11.3 Å apart. There, at one mean-value k-point, away from Γ, VASP relaxed seven defect structures with PBEsol, and then, with r²SCAN, the best at each charge that the defect held. A relaxation stops, often at its first step in the second functional, once it is predicted to gain under 4 meV more in the first or 8 meV in the second, and that gain is counted. One that runs out of steps may have up to 50 meV left. The size correction (after Kumagai and Oba) uses a static permittivity of 17 to 23 by axis.", "The remaining notes are on the crystal's structure and ground state.", "r²SCAN puts Cu's and Ag's filled d levels too high, so such a compound's gap is typically 0.6 to 1.1 eV too narrow, and can close."], "caution": "Some of these results are doubtful; see the notes after them.", "values": {"host_band_gap_eV": 2.89, "stable_charges": [0, -1], "transition_levels": [{"charges": "0/-1", "above_valence_band_eV": 0.04, "below_conduction_band_eV": 2.85, "kind": "shallow acceptor"}], "formation_energy_with_fermi_level_at_valence_band_top_eV": {"0": 0.65, "-1": 0.69}, "formation_energy_with_fermi_level_in_mid_gap_eV": -0.76, "growth_for_these_energies": {"favours_the_defect": "most", "chemical_potentials_from_elements_at_0_K_eV": {"Cu": -0.27}, "in_equilibrium_with": ["solid La₂O₂S from the Materials Project", "solid CuS from the Materials Project"]}, "opposite_growth": {"chemical_potentials_from_elements_at_0_K_eV": {"Cu": 0.0}, "in_equilibrium_with": ["elemental Cu"], "adds_to_formation_energy_eV": 0.27}}, "structure": {"origin_choice": 2, "cell": {"a": 3.98, "c": 8.536}, "sites": [["La", "2c", 0.25, 0.25, 0.3515], ["Cu", "2a", 0.75, 0.25, 0], ["O", "2b", 0.75, 0.25, 0.5], ["S", "2c", 0.25, 0.25, 0.8419]], "relaxed_in": "r²SCAN", "starting_structure": "a measured one from the Crystallography Open Database"}, "ground_state": {"method": "r²SCAN", "program": "our DFT code", "energy_above_hull_meV_per_atom": 0, "magnetic_order": "none"}, "notes_on_the_results": {"notes": ["Aligned by the mean electrostatic potential, HSE06's valence-band top lies 0.67 eV below r²SCAN's, and its conduction-band bottom 0.27 eV above r²SCAN's, whose gap is 1.96 eV with the supercell's settings. Unless it is said below, a deep level stays put while those edges move, so its depth changes by that edge's shift.", "The level (0/−1) is shallow: no deeper state of its hole was found by a search that began in PBEsol, and a hydrogen-like model with a calculated band mass of 1.2 free-electron masses binds it by roughly 0.04 eV.", "At a charge of −1, its 4 nearest S (at first 2.40 Å away) move about 0.05 Å outwards, and its 4 nearest Cu (at first 2.81 Å away) move about 0.05 Å inwards.", "Much of the conduction-band bottom lies on La, whose 4f levels r²SCAN misplaces, so the defect's levels are less sure than usual.", "O₂ is taken as no richer than at 1000 K and 1 bar, and all else is at 0 K. With the Fermi level less than 2.20 eV below the conduction-band bottom its energy is below zero, so it would form until it had pushed the Fermi level back.", "HSE06 often makes so wide a gap too narrow, by a few tenths of an eV or, in the widest, by over 2 eV, so levels may lie further from one edge or both than is given, and one just inside the true gap may be missed. The edges' error also passes into the formation energies of charged states, and of those with a shallow or localised carrier."], "on_the_method": {"known_error": "This sort of defect wasn't checked systematically, but donors' levels deeper than 0.1 eV were 0.4 eV from measured ones on average, and anion vacancies' 0.6 eV; formation energies were 0.5 eV off for Schottky and Frenkel pairs, nearly all in halides, and a like calculation of neutral oxygen vacancies was 0.8 eV off."}}, "run_times": {"this_property": ["Our DFT code, r²SCAN single point (8 atoms, 64 k-points): 6 s on 4 vCPUs (AMD EPYC).", "Our DFT code, HSE06 single point (8 atoms, 64 k-points): 16 s on 16 vCPUs (AMD EPYC).", "Our DFT code, r²SCAN single point with band energies (8 atoms, 128 k-points, bands at 4 k-points): 6 s on 4 vCPUs (AMD EPYC).", "Our DFT code, r²SCAN DFPT Γ-point phonons, permittivity and Born charges with their ground state (8 atoms, 100 k-points, further k-points of its own for the field's response): 33 s on 16 vCPUs (AMD EPYC).", "pydefect, finite-size charge corrections, 6 runs: 2 to 3 s each on 4 vCPUs (AMD EPYC), summing to 15 s.", "Its runs, timed or not, include those on the perfect crystal, and any on an element, but not those behind its hull of competing phases."]}}